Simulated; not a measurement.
{"formula": "Ni5PdSbTe2", "space_group": "I4mm", "property": "Mössbauer parameters", "of": {"nucleus": "121Sb"}, "method": {"name": "r²SCAN", "program": "dft", "known_error": "In our tests its isomer shifts missed 16 measured ones by 0.5 mm/s on average, and its quadrupole couplings missed 83 measured ones of various elements, three of them Sb's, by 10% in the median."}, "notes": ["The parameters are for atoms at rest. Velocities are for the γ ray of 37.13 keV. The coupling is eQVzz, for the ground level's tabulated quadrupole moment Q of −543 mb (Stone, IAEA, INDC(NDS)-0833, 2021).", "The isomer shift is against InSb, from the density at the nucleus by a straight line that is fitted to the measured shifts of 16 sites. In our tests that line put InSb itself at +0.47 mm/s, and not at zero. How well it ranks similar crystals hasn't been tested.", "Spin–orbit coupling is left out, which can move the gradients at and beside Sb and Te. In our tests it moved some heavy elements' by next to nothing, and Bi's in Bi₂Se₃ by over half."], "values": {"sites": {"Sb": {"isomer_shift_mm_per_s": 3.29, "quadrupole_coupling_mm_per_s": 1.64, "Vzz_1e21_V_per_m2": -3.75, "asymmetry": 0, "Vzz_axis": "along c"}}}, "structure": {"cell": {"a": 3.887, "c": 19.266}, "sites": [["Ni", "2a", 0, 0, 0], ["Ni", "4b", 0, 0.5, 0.0871], ["Ni", "4b", 0, 0.5, 0.4117], ["Pd", "2a", 0, 0, 0.3064], ["Sb", "2a", 0, 0, 0.4992], ["Te", "2a", 0, 0, 0.1673], ["Te", "2a", 0, 0, 0.8249]], "relaxed_in": "r²SCAN", "starting_structure": "a calculated one, made by putting other elements into a structure from the Materials Project or the Crystallography Open Database and relaxing it with the learned potential PET-OMat"}, "ground_state": {"method": "r²SCAN", "program": "dft", "energy_above_hull_meV_per_atom": 32, "magnetic_order": "none"}, "notes_on_the_results": {"notes": ["By Löwdin's projections, Sb's valence shell holds 1.58 s and 3.69 p electrons, of which the p orbital along the axis of Vzz holds 1.23 electrons, and the two across it 1.23 each on average. These counts move charge from anions to cations, so they compare only between sites with like neighbours, and to about 0.03 electron. In our tests an imbalance of under 0.2 electron followed the gradient poorly. In a few test crystals an s electron was worth about −19 mm/s of shift, and a p electron +1."]}, "run_times": {"this_property": ["r²SCAN single point with electric field gradients, 2 runs (9 atoms): 18 s (1,600 k-points) and 29 s (2,700 k-points) on 16 vCPUs (AMD EPYC).", "r²SCAN single point (9 atoms, 675 k-points): 53 s on 4 vCPUs (AMD EPYC).", "Together these used 16 vCPU-minutes."]}}